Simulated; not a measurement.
{"material": "amorphous SiO₂/largely crystalline HfO₂ with an oxide layer of 75% Dy and 25% Ti", "family": "dipole layers between amorphous silica and largely crystalline hafnia", "design": {"dopant": "Dy", "codopant": "Ti", "share": 25}, "added_cations_1e14_per_cm2": {"Dy": 5.44, "Ti": 1.81}, "method": "Learned potentials made this structure. NEP89 quenched the two films, and PET-MAD relaxed them, and then, with every mass set to 25 u, melted the middle of the stack at 5000 K, held it at 3200 K for 4.5 ps, cooled it to 1400 K in 9 ps and then to 100 K, and relaxed it. r²SCAN in our DFT code at 500 eV (PAW, Γ point, dipole correction) then relaxed it for up to 12 steps, towards 0.12 eV/Å. Atoms tagged 0 stayed where the potentials put them, and those tagged 2 moved as one body. The undoped stacks' and crystalline oxides' values were calculated beforehand in our DFT code, with the same PAW files. A threshold shift is the vacuum step of a blank, which is the same stack with a layer of HfO₂, less this stack's. The learned potential is poor for open 4f shells, so it melted Y in place of Dy, and only the DFT relaxation tells the two apart. There Dy is trivalent, with its 4f electrons held in the core, so their levels are left out of the gap.", "check_against_measurements": "This method missed its check: for six elements, differences between mean shifts were 0.32 V off, where 0.25 was allowed and predicting no change gives 0.44. That supports a large change's direction, and not its size. The other quantities are unchecked. Measured with Dy alone, in other stacks: about −0.25 V from a 1 nm cap, of which an unknown share reached the interface (Van Elshocht et al., Journal of Vacuum Science and Technology B 27, 209, 2009). Measured with Ti alone, in other stacks: about +0.25 V for 1 nm of its oxide (Maeng et al., Applied Physics Letters 96, 082905, 2010).", "limits": "There is no silicon channel, gate metal or fixed charge, and the layer was put at the interface by hand. The potentials have no explicit long-range electrostatics. PET-MAD's energies favour large dipoles more than r²SCAN's do, so it probably exaggerates differences between layers. The slab's free faces can set its gap. The melt's height is fixed by an assumed volume for each oxide, which the added thickness mostly repeats.", "note": "This is one small glass. Its step scatters from glass to glass by 0.6 to 1.2 V, depending on the layer, so only the mean of many is a prediction. A state's shares are as our DFT code divides it among the atoms, and another division would give other shares.", "caution": "Some of these results are doubtful; see the notes after them.", "zero_of_the_shifts": "The blank only adds HfO₂ to HfO₂, which should shift nothing, yet its vacuum step lies 0.26 ± 0.05 V from that of the stack with no layer, for an unknown cause. So the zero of these shifts is unsure by about that much, and those from the blank were mostly more negative than the measured ones. This layer's mean shift is negative from the blank and positive from the stack with no layer, so the calculation doesn't show which way it moves a threshold.", "threshold_shift_of_all_cells_V": {"mean": -0.188, "standard_error": 0.069, "cells": 127, "mean_from_the_stack_with_no_layer": 0.077}, "r2SCAN": {"vacuum_step_hafnia_less_silica_eV": -1.176, "slab_gap_eV": 3.999, "highest_filled_state_shares": {"Si": 0.02, "O": 0.96, "Hf": 0.01, "Dy": 0.02, "Ti": 0.0}, "lowest_empty_state_shares": {"Si": 0.01, "O": 0.26, "Hf": 0.08, "Dy": 0.05, "Ti": 0.61}, "threshold_shift_V": -0.656, "largest_force_left_eV_per_angstrom": 0.061, "dopants": {"Dy": {"effective_coordination_number": 5.64, "oxygen_bond_angstrom": 2.288, "share_of_its_oxygens_on_Si": 0.48, "share_of_its_oxygens_on_Hf": 0.43}, "Ti": {"effective_coordination_number": 4.15, "oxygen_bond_angstrom": 1.842, "share_of_its_oxygens_on_Si": 0.44, "share_of_its_oxygens_on_Hf": 0.22}}, "Si_O_Si_bridges": 42, "oxygens_on_one_Si": 12, "O_O_bonds": 0}, "structure_from_the_learned_potentials": {"cell_angstrom": [10.5, 10.5, 29.0], "elements": "Si O O O O Si O Si O O O O O O O O Si O O O O Si Si O Si Si Si Si O O O O O O O O O Si O O O Si Si O O O Si O Si Si Si Si O O Si O O O O O O O Si Si O O Si Si O Si O O Hf O O O Hf O O Hf O Hf Hf Hf O O O Hf Hf Hf O O O O O O O O O O O Hf O Hf Hf O O O Hf Hf O Hf O Hf O O O O O Hf Hf O O O O O Hf O O O O Hf Hf O Hf O O O O O O O Hf Hf Dy O Dy Ti O O O O O Dy O O Dy Dy O O O O Ti Dy O", "tags": "111110011001101000000000011101110111111111001001100110110110101100000001212111111121211212121212122122221121111111212222212221112212211122221222111111111111111111111", "positions_angstrom": [[5.729, 9.932, 15.556], [5.778, 3.011, 10.298], [6.021, 8.386, 15.084], [4.15, 1.919, 12.505], [4.139, 0.276, 10.184], [8.188, 0.898, 6.703], [1.486, 5.811, 5.054], [1.212, 9.499, 11.262], [8.148, 7.22, 12.093], [5.612, 6.841, 7.05], [10.018, 4.666, 8.313], [8.256, 3.249, 9.698], [7.607, 5.456, 14.128], [2.063, 1.444, 7.674], [8.548, 9.238, 10.242], [3.98, 1.221, 5.725], [5.26, 0.381, 6.296], [0.76, 6.857, 7.369], [5.217, 0.581, 7.897], [10.128, 4.132, 5.807], [8.543, 2.496, 7.03], [6.962, 6.324, 7.849], [1.515, 7.2, 5.963], [6.756, 0.891, 5.891], [4.861, 9.972, 9.005], [1.774, 7.38, 13.021], [9.562, 2.633, 10.447], [9.706, 0.592, 12.72], [9.312, 0.175, 5.729], [3.008, 3.087, 10.018], [7.269, 4.784, 11.578], [0.668, 6.293, 12.454], [3.102, 7.544, 6.177], [8.855, 9.626, 12.74], [3.975, 5.296, 11.191], [2.325, 8.534, 11.973], [6.191, 9.328, 9.604], [0.479, 4.657, 12.525], [1.508, 10.204, 9.836], [10.489, 1.792, 9.339], [6.594, 5.381, 9.145], [4.282, 5.564, 12.766], [1.259, 4.335, 5.767], [4.125, 8.691, 8.312], [0.042, 8.361, 11.212], [7.865, 5.227, 6.984], [2.407, 1.551, 6.044], [5.66, 6.463, 12.834], [7.239, 5.962, 12.661], [0.943, 5.465, 8.19], [9.067, 4.085, 7.062], [7.639, 9.172, 8.955], [4.288, 0.056, 15.758], [0.387, 9.993, 7.593], [8.984, 8.484, 11.563], [0.721, 0.174, 12.285], [1.448, 0.438, 5.348], [9.099, 1.543, 11.568], [1.708, 5.448, 9.657], [7.754, 7.709, 8.282], [1.982, 4.157, 12.132], [8.077, 10.421, 8.048], [6.936, 4.116, 10.142], [2.628, 4.507, 10.652], [0.643, 8.482, 5.41], [5.111, 9.277, 5.972], [0.287, 9.986, 5.97], [4.492, 8.036, 6.855], [2.027, 2.975, 5.31], [0.948, 0.635, 8.594], [1.867, 4.512, 7.27], [10.133, 3.903, 11.336], [8.526, 9.736, 22.408], [7.188, 5.769, 16.753], [4.645, 9.729, 23.894], [3.548, 8.112, 18.259], [10.254, 1.002, 19.756], [6.972, 10.04, 16.701], [2.992, 4.439, 18.472], [2.385, 6.419, 17.983], [10.107, 9.646, 16.052], [4.895, 7.943, 19.806], [0.691, 0.974, 23.504], [2.299, 9.75, 18.587], [7.411, 0.987, 22.124], [8.842, 6.252, 20.328], [6.31, 7.965, 18.328], [5.942, 0.982, 23.518], [7.462, 6.264, 18.656], [3.283, 6.22, 22.413], [6.466, 1.277, 18.799], [1.836, 9.722, 23.932], [6.016, 9.679, 20.1], [4.645, 6.224, 23.895], [5.972, 6.196, 20.052], [1.837, 6.219, 23.932], [0.958, 6.042, 16.484], [7.09, 6.236, 23.946], [1.84, 2.721, 23.931], [0.811, 6.168, 19.493], [4.695, 4.48, 21.93], [0.693, 7.973, 23.509], [4.691, 0.977, 21.932], [0.692, 4.472, 23.508], [2.36, 2.577, 17.828], [3.552, 0.893, 18.313], [4.648, 2.732, 23.887], [8.996, 4.652, 18.294], [7.748, 2.803, 18.344], [10.191, 7.949, 19.742], [3.475, 6.314, 20.206], [4.83, 0.889, 19.85], [3.425, 2.852, 16.098], [10.229, 4.498, 19.85], [9.938, 0.986, 21.921], [3.91, 2.706, 20.291], [9.942, 7.981, 21.925], [4.695, 7.972, 21.936], [9.895, 9.736, 23.879], [5.942, 4.482, 23.52], [8.528, 6.236, 22.413], [3.503, 9.722, 20.289], [7.413, 7.984, 22.128], [7.091, 2.733, 23.94], [7.088, 9.733, 23.937], [6.238, 4.069, 18.746], [4.601, 4.587, 19.806], [8.948, 0.935, 18.24], [2.164, 0.972, 22.116], [9.896, 6.23, 23.886], [8.804, 2.738, 20.212], [8.526, 2.736, 22.409], [3.281, 9.723, 22.415], [8.823, 9.766, 20.267], [7.45, 9.722, 18.657], [0.844, 9.715, 19.997], [9.94, 4.484, 21.924], [2.169, 7.971, 22.123], [7.413, 4.489, 22.129], [2.165, 4.472, 22.118], [0.851, 2.821, 19.57], [9.899, 2.732, 23.881], [5.944, 7.979, 23.522], [3.281, 2.724, 22.41], [10.054, 1.436, 16.289], [1.269, 8.045, 14.396], [2.324, 4.594, 15.251], [4.312, 2.011, 10.782], [3.085, 6.477, 13.439], [0.172, 4.334, 14.069], [0.898, 3.183, 16.583], [3.652, 6.004, 16.414], [9.512, 1.047, 14.215], [4.748, 1.917, 14.563], [4.452, 4.458, 13.953], [8.778, 7.969, 18.364], [9.125, 4.976, 15.795], [5.628, 6.282, 15.413], [8.342, 2.89, 16.444], [1.05, 8.206, 17.884], [1.069, 0.821, 17.97], [6.437, 0.412, 14.435], [0.298, 7.929, 15.98], [8.271, 9.315, 14.93], [9.242, 7.294, 15.398]]}, "structure_after_r2SCAN": {"cell_angstrom": [10.5, 10.5, 29.0], "elements": "Si O O O O Si O Si O O O O O O O O Si O O O O Si Si O Si Si Si Si O O O O O O O O O Si O O O Si Si O O O Si O Si Si Si Si O O Si O O O O O O O Si Si O O Si Si O Si O O Hf O O O Hf O O Hf O Hf Hf Hf O O O Hf Hf Hf O O O O O O O O O O O Hf O Hf Hf O O O Hf Hf O Hf O Hf O O O O O Hf Hf O O O O O Hf O O O O Hf Hf O Hf O O O O O O O Hf Hf Dy O Dy Ti O O O O O Dy O O Dy Dy O O O O Ti Dy O", "tags": "111110011001101000000000011101110111111111001001100110110110101100000001212111111121211212121212122122221121111111212222212221112212211122221222111111111111111111111", "positions_angstrom": [[5.939, 10.205, 15.416], [5.828, 3.012, 10.242], [6.258, 8.651, 14.985], [4.13, 2.025, 12.412], [4.146, 0.274, 10.186], [8.188, 0.898, 6.703], [1.486, 5.811, 5.054], [1.324, 9.554, 11.206], [8.295, 7.22, 11.902], [5.612, 6.841, 7.05], [10.018, 4.666, 8.313], [8.3, 3.289, 9.664], [7.766, 5.659, 14.032], [2.063, 1.444, 7.674], [8.632, 9.284, 10.176], [3.98, 1.221, 5.725], [5.26, 0.381, 6.296], [0.76, 6.857, 7.369], [5.217, 0.581, 7.897], [10.128, 4.132, 5.807], [8.543, 2.496, 7.03], [6.962, 6.324, 7.849], [1.515, 7.2, 5.963], [6.756, 0.891, 5.891], [4.861, 9.972, 9.005], [1.917, 7.465, 12.902], [9.616, 2.692, 10.403], [9.798, 0.65, 12.631], [9.312, 0.175, 5.729], [3.07, 3.15, 9.917], [7.307, 4.769, 11.571], [0.804, 6.366, 12.381], [3.102, 7.544, 6.177], [8.961, 9.677, 12.661], [4.071, 5.372, 11.073], [2.473, 8.596, 11.84], [6.204, 9.335, 9.603], [0.595, 4.727, 12.444], [1.59, 10.234, 9.778], [10.514, 1.814, 9.308], [6.608, 5.396, 9.149], [4.438, 5.677, 12.629], [1.259, 4.335, 5.767], [4.125, 8.691, 8.312], [0.154, 8.421, 11.158], [7.865, 5.227, 6.984], [2.407, 1.551, 6.044], [5.798, 6.608, 12.68], [7.36, 6.041, 12.545], [0.943, 5.465, 8.19], [9.067, 4.085, 7.062], [7.649, 9.174, 8.95], [4.477, 0.274, 15.662], [0.387, 9.993, 7.593], [9.095, 8.536, 11.485], [0.818, 0.245, 12.203], [1.448, 0.438, 5.348], [9.151, 1.607, 11.519], [1.74, 5.492, 9.63], [7.754, 7.709, 8.282], [2.092, 4.217, 12.062], [8.077, 10.421, 8.048], [6.974, 4.126, 10.122], [2.721, 4.563, 10.579], [0.643, 8.482, 5.41], [5.111, 9.277, 5.972], [0.287, 9.986, 5.97], [4.492, 8.036, 6.855], [2.027, 2.975, 5.31], [0.948, 0.635, 8.594], [1.867, 4.512, 7.27], [10.228, 3.96, 11.272], [8.922, 10.105, 22.224], [7.428, 6.088, 16.621], [5.042, 10.098, 23.71], [3.887, 8.441, 18.072], [10.603, 1.332, 19.57], [7.206, 10.377, 16.542], [3.315, 4.782, 18.304], [2.71, 6.75, 17.808], [10.388, 9.906, 15.953], [5.239, 8.303, 19.624], [1.088, 1.344, 23.321], [2.652, 10.088, 18.387], [7.807, 1.356, 21.94], [9.202, 6.606, 20.139], [6.659, 8.334, 18.172], [6.339, 1.351, 23.334], [7.798, 6.634, 18.486], [3.68, 6.589, 22.23], [6.802, 1.621, 18.627], [2.233, 10.091, 23.748], [6.366, 10.044, 19.933], [5.042, 6.593, 23.711], [6.313, 6.546, 19.862], [2.234, 6.588, 23.748], [1.22, 6.328, 16.359], [7.487, 6.605, 23.762], [2.237, 3.09, 23.747], [1.156, 6.503, 19.326], [5.092, 4.848, 21.746], [1.09, 8.342, 23.325], [5.088, 1.346, 21.749], [1.089, 4.841, 23.324], [2.655, 2.905, 17.704], [3.873, 1.252, 18.16], [5.045, 3.1, 23.703], [9.316, 5.0, 18.1], [8.08, 3.146, 18.186], [10.551, 8.298, 19.549], [3.83, 6.676, 20.028], [5.169, 1.248, 19.674], [3.682, 3.136, 15.959], [10.56, 4.851, 19.661], [10.335, 1.356, 21.737], [4.249, 3.062, 20.115], [10.339, 8.35, 21.741], [5.092, 8.341, 21.752], [10.292, 10.105, 23.695], [6.338, 4.851, 23.336], [8.925, 6.604, 22.229], [3.863, 10.071, 20.094], [7.81, 8.353, 21.944], [7.488, 3.102, 23.756], [7.484, 10.102, 23.753], [6.564, 4.382, 18.606], [4.938, 4.936, 19.628], [9.279, 1.282, 18.056], [2.561, 1.341, 21.933], [10.293, 6.599, 23.702], [9.155, 3.1, 20.03], [8.923, 3.105, 22.225], [3.678, 10.092, 22.231], [9.19, 10.135, 20.076], [7.777, 10.098, 18.491], [1.212, 10.058, 19.814], [10.336, 4.853, 21.74], [2.565, 8.34, 21.94], [7.81, 4.858, 21.945], [2.561, 4.841, 21.934], [1.183, 3.168, 19.398], [10.295, 3.101, 23.697], [6.341, 8.348, 23.338], [3.678, 3.093, 22.226], [10.349, 1.743, 16.107], [1.449, 8.218, 14.237], [2.54, 4.84, 15.125], [4.336, 2.041, 10.699], [3.224, 6.558, 13.315], [0.298, 4.431, 13.993], [1.186, 3.494, 16.458], [3.902, 6.285, 16.213], [9.616, 1.114, 14.126], [4.912, 2.147, 14.4], [4.648, 4.57, 13.791], [9.129, 8.327, 18.179], [9.367, 5.258, 15.671], [5.876, 6.549, 15.259], [8.647, 3.193, 16.283], [1.383, 8.526, 17.725], [1.382, 1.144, 17.788], [6.578, 0.675, 14.261], [0.542, 8.186, 15.862], [8.51, 9.562, 14.884], [9.471, 7.564, 15.29]]}, "notes_on_the_results": {"known_limit": "Where our DFT code holds a lanthanide's 4f shell in the core, it uses pslibrary's PAW files with an added f projector. That projector was set by agreement with VASP, so a repeat in VASP isn't wholly independent. "}, "run_times": ["melt and quench of 2 cells with the learned potential PET-MAD, 64 runs (165 atoms): 1,990 to 5,839 s each on 4 vCPUs (AMD EPYC, Intel Xeon).", "r²SCAN relaxation in our DFT code, 128 runs (165 atoms): 114 to 1,464 s each on 16 vCPUs (AMD EPYC, Intel Xeon).", "HSE06 single point in our DFT code, 4 runs (165 atoms): 517 to 882 s each on 16 vCPUs (AMD EPYC)."]}